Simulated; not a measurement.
{"formula": "Ge3N4", "space_group": "Fd-3m", "property": "Bader charges", "method": {"name": "r²SCAN, with Bader's analysis of the density", "program": "our DFT code", "known_error": "In our tests on over 100 crystals, our DFT code's and VASP's mean charges of an element differed by 0.01 e in the median, and by about 0.3 e at most, in perchlorates, where our DFT code's match a calculation with all the electrons."}, "notes": ["Sites are numbered by element in the order of the structure's list, and are given only where an element's atoms differ by 0.05 e or more.", "A Bader charge is not an oxidation state: in a salt it's usually smaller, and in an alloy it also counts how the atoms share the space.", "Our own script averages the atoms' charges, and gives any maximum of the density on a bond between two like atoms of a non-metal or metalloid to those atoms.", "The remaining notes are on the crystal's structure and ground state.", "The gap in r²SCAN is typically 20 to 30% too narrow, by our tests."], "caution": "The crystal's structure or ground state is in some doubt; see the notes after the results.", "structure": {"origin_choice": 2, "cell": {"a": 8.215}, "sites": [["Ge", "8a", 0.125, 0.125, 0.125], ["Ge", "16d", 0.5, 0.5, 0.5], ["N", "32e", 0.2581, 0.2581, 0.2581]], "relaxed_in": "r²SCAN", "starting_structure": "a calculated one from the Materials Project"}, "values": {"mean_charges_e": {"Ge": 2.17, "N": -1.63}, "charges_of_unlike_sites_e": {"Ge1": 2.07, "Ge2": 2.22}, "mean_basin_volumes_Å3": {"Ge": 7.6, "N": 11.7}}, "ground_state": {"method": "r²SCAN", "program": "our DFT code", "energy_above_hull_meV_per_atom": 108, "magnetic_order": "none"}, "notes_on_the_results": {"notes": ["The remaining notes are on the crystal's structure and ground state.", "The crystal lies 108 meV per atom above another structure of this formula, one from the Materials Project in space group P31c."]}, "run_times": {"this_property": ["Our DFT code, r²SCAN single point with Bader charges (14 atoms, 7×7×7 k-mesh): 8 s on 4 vCPUs (AMD EPYC)."]}}